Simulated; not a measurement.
{"formula": "BaBiO2Cl", "space_group": "Cmcm", "property": "surface energy and band edges", "of": {"face": "(1 0 1)", "termination": "0.5 Cl (out of BaBiCl), with O at 1.95 Å, BaBiCl0.5 (out of BaBiCl) at 2.05 Å and O at 2.16 Å beneath it as cut"}, "method": {"name": "r²SCAN on a slab, with HSE06 for the band edges that are marked so", "program": "dft", "known_error": "In our tests on ten faces, ionisation energies were on average 0.4 eV off in HSE06 and 0.8 in r²SCAN, and up to 1.1 and 1.7 too low (MgO), and seven faces' affinities 0.3 and 0.4 eV off on average, and up to 0.9 and 1.2; the surface energy is untested."}, "notes": ["The band edges are the crystal's own, and leave out the face's states in the gap.", "The cut isn't flat, but goes round some atoms.", "The cut breaks 7.4 Ba–Cl (3.31 to 3.44 Å), 3.7 Ba–O (2.66 Å) and 3.7 Bi–O (2.19 Å) bonds per nm², for the two new faces together.", "The slab is bare and stoichiometric. A learned potential (PET-OMat) chose its cut and starting positions, from which r²SCAN relaxed it, with its middle held. A reconstruction may have been missed.", "The remaining notes are on the crystal's structure and ground state.", "With spin–orbit coupling a gap in r²SCAN is usually too narrow, so it needn't be nearer the real one than the gap without."], "values": {"surface_energy_J_per_m2": 0.66, "ionisation_energy_eV": 5.96, "electron_affinity_eV": 2.25, "ionisation_energy_hse06_eV": 6.41, "electron_affinity_hse06_eV": 2.07, "gap_at_face_eV": 3.34, "empty_surface_states_below_conduction_bottom_eV": 0.36, "tensile_surface_stress_averaged_over_directions_N_per_m": 0.5, "outer_atoms_move_out_from_slab_middle_A": {"Cl": -0.39}}, "structure": {"cell": {"a": 5.919, "b": 13.066, "c": 5.712}, "sites": [["Ba", "4c", 0, 0.1186, 0.25], ["Bi", "4c", 0, 0.4244, 0.25], ["O", "8e", 0.2743, 0, 0], ["Cl", "4c", 0, 0.7535, 0.25]], "relaxed_in": "r²SCAN", "starting_structure": "a calculated one from the Materials Project", "slab": {"atoms": 80, "thickness_A": 16.4, "surface_cell": {"a": 8.23, "b": 13.07, "gamma": 90.0}}}, "ground_state": {"method": "r²SCAN", "program": "dft", "energy_above_hull_meV_per_atom": 0, "magnetic_order": "none"}, "notes_on_the_results": {"notes": ["The values leave out spin–orbit coupling, which takes the crystal's gap from 3.70 to 3.39 eV, and can move both band edges.", "Another cut of this face gives 0.72 J/m².", "The remaining notes are on the crystal's structure and ground state.", "Without spin–orbit coupling, a wide gap in r²SCAN of an oxide of Bi is typically within about 10% of the measured edge of absorption."]}, "run_times": {"this_property": ["The learned potential PET-OMat, first guess at the structure, which DFT may not use (10 atoms): 9 s on 4 vCPUs (AMD EPYC).", "The learned potential PET-OMat, screening and relaxations of candidate slabs, 3 runs (at most 128 atoms): from 46 s (1 face) to 4.8 min (13 faces) on 16 vCPUs (AMD EPYC), summing to 7.4 min.", "r²SCAN relaxation in a fixed cell, 8 runs (cell with vacuum): from 12 s (20 atoms, 9 k-points, 5 steps) to 86 s (80 atoms, 4 k-points, 6 steps) on 16 vCPUs, summing to 4.8 min.", "r²SCAN single point, 9 runs: from 8 s (10 atoms, 4×4×4 k-mesh) to 52 s (30 atoms, 8 k-points, cell with vacuum) on 4 vCPUs (AMD EPYC), summing to 3.8 min.", "r²SCAN single point, 6 runs (cell with vacuum): from 15 s (50 atoms, 2 k-points) to 52 s (80 atoms, 6 k-points) on 16 vCPUs, summing to 3.3 min.", "r²SCAN single point with band energies, 4 runs (cell with vacuum): from 35 s (30 atoms, 16 k-points, bands at 28 k-points) to 2.2 min (80 atoms, 6 k-points, bands at 17 k-points) on 16 vCPUs (AMD EPYC), summing to 5.2 min.", "r²SCAN single point with band energies (10 atoms, 36 k-points, bands at 1 k-point): 8 s on 4 vCPUs (AMD EPYC).", "HSE06 single point with band energies (10 atoms, 36 k-points, bands at 3 k-points): 17 s on 16 vCPUs (AMD EPYC).", "HSE06 single point, 4 runs (cell with vacuum): from 32 s (20 atoms, 9 k-points) to 76 s (50 atoms, 2 k-points) on 16 vCPUs (AMD EPYC), summing to 3.5 min.", "Together these used 6.8 vCPU-hours.", "These runs were for 4 cuts of its faces together."]}}